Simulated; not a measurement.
{"formula": "Ba4AgIn", "space_group": "P4/mmm", "property": "optical response and colour of a metal", "method": {"name": "r²SCAN", "program": "dft", "known_error": "In our tests on 21 metals, its reflectance near 633 nm missed the measured one by 4 percentage points in the median, but by 19 to 28 in copper, TiN and AuAl₂, and in an earlier test by 38 in VN."}, "notes": ["The spectrum is that of independent particles, without local fields or spin–orbit coupling. The free electrons' damping isn't calculated, but taken as 0.1 eV. The transitions between bands are smeared by 0.1 eV, and their lifetimes, which would smooth peaks and dips, are left out.", "A reflectance is a flat surface's at normal incidence, and the colour is that of its mirror reflection in daylight. They and ε are means over polarisations. The film is free-standing and has that mean ε, and the sunlight is AM1.5G. The sphere is far smaller than the wavelength, and a value for a range is a mean over photon energy. The dip is the lowest clear local minimum from 390 to 750 nm, and its place is only rough.", "These are the figures of the magnetic order that is given, and can change much with that order. The plasma energy and colour can be far off if the moments are false. Local fields would change ε most for light polarised perpendicular to its layers.", "The lowest plasmon is taken as the first energy at which ε₁ rises through zero with an ε₂ under 2, or under 5 if that zero is sharp. The strongest peak of energy loss can lie far higher.", "The remaining notes are on the crystal's structure and ground state.", "r²SCAN can give a metal moments that are too large, or that the real one lacks, and can choose the wrong order."], "caution": "The crystal's structure or ground state is in some doubt; see the notes after the results.", "structure": {"cell": {"a": 4.197, "c": 15.852}, "sites": [["Ba", "2g", 0, 0, 0.368], ["Ba", "2h", 0.5, 0.5, 0.1223], ["Ag", "1a", 0, 0, 0], ["In", "1d", 0.5, 0.5, 0.5]], "relaxed_in": "r²SCAN", "starting_structure": "a calculated one from the Alexandria database"}, "values": {"unscreened_plasma_energy_of_free_electrons_eV": 2.39, "least_unscreened_plasma_energy_over_polarisations_eV": 1.14, "polarisation_of_plasmon_and_onset": "across c", "lowest_plasmon_eV": 7.93, "interband_onset_eV": null, "reflectance_percent": {"450 nm": 35, "550 nm": 46, "633 nm": 52, "650 nm": 52}, "permittivity_at_633_nm": {"ε1": -3.9, "ε2": 9.0}, "dip_in_reflectance": {"wavelength_nm": 440, "reflectance_percent": 34}, "interband_ε2": {"0.5 eV": 38, "0.75 eV": 28, "1 eV": 26, "1.25 eV": 22, "1.5 eV": 14, "2 eV": 8.5, "3 eV": 5.8, "5 eV": 3.3}, "plasmonic_quality_−ε1/ε2_at_633_nm": 0.44, "colour_CIELAB": {"L*": 74, "a*": 1, "b*": 11, "C*": 11}, "sunlight_absorbed_by_an_opaque_piece_percent": 47, "daylight_through_a_10_nm_film_percent": 49, "width_of_hyperbolic_range_eV": 0.0, "absorption_of_a_small_sphere_in_water_um2_per_um3": {"400 to 700 nm": 36, "700 to 1350 nm": 8.8}, "mean_interband_ε2_from_800_to_2500_nm": 25}, "ground_state": {"method": "r²SCAN", "program": "dft", "energy_above_hull_meV_per_atom": 38, "magnetic_order": "ferromagnetic", "kind_of_order_is_decided_in_this_method": false}, "notes_on_the_results": {"notes": ["The free electrons' plasma energy is 2.39 eV (2.8 across c and 1.1 along c). The plasmon is given for light polarised across c, where the crystal conducts best. With the transitions between bands, the lowest plasmon lies at 7.93 eV, where that polarisation's ε₁ rises through zero and ε₂, with the free electrons' part, is 0.63. By axis, the lowest plasmons are: 7.93 eV across c and none under 8 eV (a zero at 4.23 eV is too damped) along c.", "For light polarised across c, the ε₂ of the transitions between bands is already over 1 at 0.3 eV, the lowest energy that is looked at, so no onset is given. A clear window, in which it stays under 1 just above the plasmon, is looked for only where the plasmon lies under 5 eV.", "At 633 nm, depending on the polarisation, it reflects 54% across c and 48% along c, a contrast of 5 points by the unrounded values.", "The absorption of a small sphere of it in water has no strong, clear peak between 0.5 and 5 eV, but rises to 114 μm² per μm³ by 5 eV. The sphere's plasmon needs ε₁ near −3.5 and a small ε₂.", "From 0.3 eV, the lowest energy that is looked at, to 1.24 eV, ε₁ is negative for one polarisation and positive for another, and that is the widest of several such stretches. But to count as hyperbolic it has to be larger in size than ε₂ in both, and no such range is 0.05 eV wide. Within that stretch it comes nearest at 0.30 eV, where ε is −48 + 70i across c and 24 + 59i along c.", "The remaining notes are on the crystal's structure and ground state.", "The magnetic order is undecided, since the lowest states are too close to rank with confidence."]}, "run_times": {"this_property": ["r²SCAN single point with independent-particle optics (6 atoms, 324 k-points, 162-point k-mesh for the optics, 131 bands, k·p interpolation between the k-points, spin-polarised): 2.6 min on 4 vCPUs (AMD EPYC)."]}}